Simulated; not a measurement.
{"material": "amorphous Hf₀.₉Ti₀.₁O₂ on monolayer WSe₂", "family": "amorphous insulators on monolayer channels", "design": {"channel": "WSe2", "host": "Hf", "guest": "Ti", "share": 0.1, "nitrogen": 0}, "what": "one periodic stack of amorphous Hf₀.₉Ti₀.₁O₂ and monolayer WSe₂, with two interfaces", "formula": "Hf36Ti4W12H8O84Se24", "method": "A stack is periodic, with one perfect trigonal prismatic sheet of 12 formula units between the two faces of a film of the insulator. The film was melted and quenched alone by the learned potential PET-MAD, with every mass set to 25 u, and four hydrogens on each face, which extra anions balance (two H₂O in an oxide). Restraints kept it within 21 Å, the anions apart, and each hydrogen on an anion near its face. That potential, with D3's dispersion, laid the sheet on the film and set the stack's height. Then r²SCAN+rVV10 relaxed its atoms for up to about eight steps at Γ, and r²SCAN at one other k-point lined up the sheet and the film's middle by the potentials at their atoms. The insulator's edges are medians over 6 cells of the glass alone, which PET-MAD quenched and r²SCAN relaxed. They are from PBE0 with 1/ε∞ of exact exchange, in one snapshot of PET-MAD's zero-point and 300 K vibrations. The sheet is cut from the 2H crystal, as r²SCAN+rVV10 relaxes that. Its edges are the free sheet's in HSE06, each moved as spin–orbit coupling moves r²SCAN's. The code is our DFT code, but for the crystal, the spin–orbit shifts and the glass's ε∞, which are VASP's.", "check_against_measurements": {"summary": "This method failed its check, against 20 barriers for holes by photoemission on MoS₂ and WS₂ of one or more layers. A change of insulator was 1.31 eV off (root mean square), where 0.5 was allowed and predicting no change gives 1.28. The values were 1.0 eV off, and the worst, one each of TiO₂ and ZnO, 2.5 eV. Three changes of channel on silica were 0.95 eV off, against 0.57. Six conduction edges by internal photoemission were from 0.4 eV too low to 1.4 eV too high. These figures are from before hydrogen was tethered to the anions in the melt. The channel's gap, which the barrier for electrons subtracts, is unchecked, as are the density, the permittivity and the bonds.", "properties": {}}, "caveats": ["The barriers rest on the dipoles of the film's faces, which the potential and the assumed amount of hydrogen set, and the standard errors leave that out. The potential feels no long-range field, and nothing keeps a film unpolarised. So a stack's barriers are for the film's middle, between faces whose own can differ by 2 eV. An insulator that is grown on a sheet may meet it quite differently, and its screening of the sheet's gap isn't included.", "A stack has a gap if r²SCAN gives it over 0.3 eV at its one k-point. The others are averaged in, and the mean is unsound if they are the majority.", "By our own rule, a cell is partly crystallised if its cations' strongest Bragg peak is over half a perfect crystal's. Glassy ones have 0.15 to 0.4 of it, and some lie between.", "The hybrid's gaps of these glasses can miss those of real films by about 2 eV either way. Silica's is 9.9 eV against a measured 8.9 (Afanas'ev and Stesmans, 2000).", "The quick quench leaves defects in some films, such as molecules of water, or silicon with under four anions."], "this_stack": {"electron_barrier_ev": 0.806, "hole_barrier_ev": 3.256, "r2scan_gap_at_one_k_point_ev": 1.627}, "mean_of_all_stacks": {"electron_barrier_ev": 1.17, "hole_barrier_ev": 2.893, "percent_with_a_gap": 100.0}, "partly_crystallised": false, "strongest_bragg_peak_of_the_cations": 0.314, "closest_pair_across_without_hydrogen": {"atoms": "Se–O", "angstrom": 3.11}, "hydrogens_on_no_anion": 0, "oxygens_with_two_or_more_hydrogens": 1, "quench_ps": 14.1, "structure_from_learned_potential": {"lattice_angstrom": [[11.424, 0.0, 0.0], [-5.712, 9.894, 0.0], [0.0, 0.0, 26.107]], "sites_fractional": [["W", 0.1764, 0.6692, 0.0567], ["Se", 0.8439, 0.3358, 0.993], ["Se", 0.8431, 0.3359, 0.1207], ["W", 0.3434, 0.0025, 0.057], ["Se", 0.0101, 0.6688, 0.9928], ["Se", 0.01, 0.6694, 0.1206], ["W", 0.1779, 0.1694, 0.0575], ["Se", 0.8441, 0.8363, 0.9928], ["Se", 0.8441, 0.8357, 0.12], ["W", 0.3428, 0.5021, 0.0569], ["Se", 0.0103, 0.1696, 0.9943], ["Se", 0.0099, 0.169, 0.1206], ["W", 0.51, 0.8367, 0.0563], ["Se", 0.1766, 0.502, 0.9931], ["Se", 0.1768, 0.503, 0.1206], ["W", 0.5117, 0.336, 0.0576], ["Se", 0.1776, 0.0038, 0.9931], ["Se", 0.1765, 0.002, 0.1209], ["W", 0.678, 0.6693, 0.0565], ["Se", 0.3459, 0.3364, 0.9945], ["Se", 0.3442, 0.3366, 0.121], ["W", 0.8432, 0.002, 0.0569], ["Se", 0.5102, 0.6689, 0.9931], ["Se", 0.51, 0.6693, 0.1192], ["W", 0.677, 0.1695, 0.0568], ["Se", 0.3431, 0.8361, 0.9929], ["Se", 0.3436, 0.8357, 0.1204], ["W", 0.8436, 0.5024, 0.0568], ["Se", 0.5104, 0.1694, 0.9933], ["Se", 0.5104, 0.1686, 0.1209], ["W", 0.0107, 0.8359, 0.0566], ["Se", 0.6771, 0.5019, 0.993], ["Se", 0.678, 0.504, 0.1209], ["W", 0.01, 0.3367, 0.0571], ["Se", 0.6776, 0.0032, 0.9928], ["Se", 0.6765, 0.0019, 0.1203], ["Ti", 0.3797, 0.1695, 0.7639], ["Hf", 0.6886, 0.3975, 0.5109], ["O", 0.2228, 0.4956, 0.5736], ["Hf", 0.5648, 0.4945, 0.5962], ["O", 0.3092, 0.1312, 0.6981], ["O", 0.6173, 0.8119, 0.428], ["O", 0.4397, 0.8172, 0.3385], ["Ti", 0.9162, 0.1584, 0.5906], ["O", 0.8351, 0.4907, 0.7968], ["Hf", 0.1896, 0.4754, 0.4381], ["O", 0.2094, 0.2357, 0.8936], ["Hf", 0.8832, 0.6395, 0.6443], ["O", 0.685, 0.1914, 0.8282], ["Hf", 0.8865, 0.8751, 0.5583], ["O", 0.2591, 0.1962, 0.7931], ["Hf", 0.1349, 0.2531, 0.8285], ["O", 0.4812, 0.7794, 0.5393], ["O", 0.1072, 0.3022, 0.7032], ["O", 0.9838, 0.0765, 0.5463], ["O", 0.3594, 0.0178, 0.7967], ["O", 0.9095, 0.6062, 0.3646], ["O", 0.7724, 0.9471, 0.6017], ["O", 0.5495, 0.2674, 0.5727], ["Hf", 0.6052, 0.9761, 0.5705], ["Hf", 0.3724, 0.325, 0.4321], ["O", 0.5458, 0.3378, 0.7731], ["O", 0.7317, 0.3778, 0.3312], ["O", 0.0231, 0.9716, 0.3981], ["O", 0.233, 0.4412, 0.7976], ["O", 0.118, 0.8064, 0.4173], ["O", 0.6369, 0.5857, 0.3132], ["Hf", 0.7229, 0.8015, 0.781], ["O", 0.7776, 0.1326, 0.5406], ["O", 0.7961, 0.3807, 0.688], ["O", 0.3562, 0.6672, 0.4551], ["Ti", 0.1475, 0.972, 0.4499], ["O", 0.0643, 0.3378, 0.4987], ["O", 0.7313, 0.7955, 0.5064], ["Hf", 0.0619, 0.5244, 0.5593], ["Hf", 0.1998, 0.303, 0.5396], ["O", 0.4023, 0.8316, 0.7548], ["O", 0.0077, 0.8243, 0.6048], ["O", 0.1596, 0.5984, 0.3871], ["O", 0.8356, 0.8692, 0.7111], ["Hf", 0.5641, 0.4976, 0.7318], ["Hf", 0.3675, 0.1209, 0.5383], ["O", 0.8878, 0.4403, 0.5129], ["Hf", 0.529, 0.6527, 0.4772], ["O", 0.2332, 0.3571, 0.3991], ["Hf", 0.9892, 0.8076, 0.3542], ["O", 0.3623, 0.4168, 0.7079], ["O", 0.3608, 0.3524, 0.5914], ["O", 0.8188, 0.0671, 0.4328], ["O", 0.0712, 0.0582, 0.6752], ["O", 0.5206, 0.8501, 0.6372], ["O", 0.5446, 0.3868, 0.6655], ["Hf", 0.6315, 0.2796, 0.6435], ["O", 0.6697, 0.7853, 0.2232], ["O", 0.1261, 0.6291, 0.4879], ["O", 0.9229, 0.8243, 0.287], ["O", 0.413, 0.9275, 0.429], ["O", 0.6128, 0.1171, 0.3664], ["O", 0.3408, 0.4484, 0.489], ["O", 0.9656, 0.3906, 0.4207], ["O", 0.7533, 0.7048, 0.6148], ["O", 0.6825, 0.2355, 0.4643], ["Hf", 0.6079, 0.9392, 0.3753], ["Hf", 0.3562, 0.6653, 0.6098], ["O", 0.9711, 0.2357, 0.8654], ["O", 0.4874, 0.2639, 0.4821], ["O", 0.9499, 0.3407, 0.5971], ["Hf", 0.2047, 0.7243, 0.7225], ["O", 0.7475, 0.476, 0.5979], ["Ti", 0.2325, 0.4665, 0.731], ["Hf", 0.9608, 0.3692, 0.6761], ["Hf", 0.7217, 0.3078, 0.7695], ["O", 0.6052, 0.5956, 0.805], ["Hf", 0.325, 0.8057, 0.5023], ["Hf", 0.8576, 0.2339, 0.4701], ["O", 0.2368, 0.175, 0.4968], ["O", 0.0135, 0.5668, 0.6301], ["O", 0.2381, 0.9358, 0.5036], ["O", 0.5653, 0.163, 0.7168], ["Hf", 0.6827, 0.5198, 0.3754], ["Hf", 0.1627, 0.947, 0.656], ["O", 0.3041, 0.1041, 0.4146], ["O", 0.7112, 0.9277, 0.8272], ["O", 0.2404, 0.7302, 0.5732], ["O", 0.7325, 0.9224, 0.3308], ["Hf", 0.9706, 0.5654, 0.4337], ["O", 0.8704, 0.1616, 0.6589], ["Hf", 0.5205, 0.9746, 0.697], ["O", 0.3032, 0.6279, 0.6843], ["O", 0.8742, 0.7844, 0.8079], ["O", 0.7731, 0.5166, 0.4476], ["Hf", 0.25, 0.2522, 0.6579], ["O", 0.1834, 0.8445, 0.3213], ["O", 0.0857, 0.5134, 0.7273], ["Hf", 0.9242, 0.0737, 0.7133], ["O", 0.9775, 0.8899, 0.4888], ["Hf", 0.7325, 0.7744, 0.2916], ["O", 0.6028, 0.5235, 0.5229], ["O", 0.5085, 0.6238, 0.621], ["O", 0.3047, 0.8918, 0.6744], ["O", 0.1092, 0.247, 0.6089], ["O", 0.5792, 0.6828, 0.7236], ["O", 0.7724, 0.599, 0.7121], ["O", 0.6828, 0.9583, 0.7158], ["O", 0.7991, 0.7457, 0.3873], ["Hf", 0.5082, 0.1497, 0.4189], ["Hf", 0.6671, 0.7979, 0.6608], ["Hf", 0.8327, 0.8942, 0.4377], ["O", 0.5343, 0.5293, 0.4225], ["O", 0.5972, 0.0916, 0.6279], ["O", 0.467, 0.0039, 0.5336], ["Hf", 0.817, 0.1286, 0.8219], ["O", 0.5221, 0.3192, 0.3852], ["Hf", 0.2808, 0.7903, 0.3754], ["O", 0.0408, 0.7574, 0.6992], ["O", 0.126, 0.7365, 0.7875], ["O", 0.2583, 0.0874, 0.602], ["O", 0.8572, 0.2374, 0.7523], ["Hf", 0.9329, 0.6752, 0.7719], ["O", 0.9745, 0.0992, 0.7862], ["H", 0.6915, 0.2805, 0.3389], ["H", 0.5793, 0.7435, 0.2101], ["H", 0.2016, 0.8557, 0.2852], ["H", 0.828, 0.417, 0.3274], ["H", 0.1504, 0.2254, 0.9218], ["H", 0.632, 0.5598, 0.8331], ["H", 0.275, 0.9598, 0.814], ["H", 0.3991, 0.8834, 0.7841]]}, "structure_after_r2scan": {"lattice_angstrom": [[11.424, 0.0, 0.0], [-5.712, 9.894, 0.0], [0.0, 0.0, 26.107]], "sites_fractional": [["W", 0.199, 0.6719, 0.049], ["Se", 0.8653, 0.3389, 0.9851], ["Se", 0.8649, 0.3388, 0.1134], ["W", 0.3652, 0.0052, 0.0494], ["Se", 0.0318, 0.6721, 0.9853], ["Se", 0.0323, 0.672, 0.1131], ["W", 0.1995, 0.1723, 0.0498], ["Se", 0.8656, 0.8389, 0.9851], ["Se", 0.8652, 0.8382, 0.1136], ["W", 0.3641, 0.5044, 0.0493], ["Se", 0.0304, 0.1716, 0.9868], ["Se", 0.0315, 0.1719, 0.1134], ["W", 0.5321, 0.8399, 0.0489], ["Se", 0.198, 0.5046, 0.985], ["Se", 0.1984, 0.5057, 0.1134], ["W", 0.5326, 0.3393, 0.0497], ["Se", 0.1986, 0.0051, 0.9856], ["Se", 0.1986, 0.005, 0.1135], ["W", 0.6997, 0.6723, 0.0491], ["Se", 0.3671, 0.3396, 0.9859], ["Se", 0.3657, 0.3391, 0.1137], ["W", 0.864, 0.0039, 0.0497], ["Se", 0.5317, 0.6718, 0.9853], ["Se", 0.5312, 0.6718, 0.1119], ["W", 0.6991, 0.1721, 0.0492], ["Se", 0.3652, 0.8391, 0.985], ["Se", 0.3654, 0.8385, 0.1131], ["W", 0.8651, 0.5051, 0.0493], ["Se", 0.5321, 0.1724, 0.9854], ["Se", 0.5323, 0.1718, 0.1133], ["W", 0.0317, 0.8389, 0.0494], ["Se", 0.6987, 0.5052, 0.9852], ["Se", 0.6993, 0.5061, 0.1135], ["W", 0.0316, 0.3396, 0.0495], ["Se", 0.6992, 0.0059, 0.985], ["Se", 0.6981, 0.0052, 0.1134], ["Ti", 0.3759, 0.1713, 0.7619], ["Hf", 0.6817, 0.398, 0.5133], ["O", 0.2161, 0.4962, 0.5751], ["Hf", 0.5589, 0.4957, 0.5994], ["O", 0.3145, 0.1373, 0.6943], ["O", 0.611, 0.814, 0.4313], ["O", 0.429, 0.8163, 0.3405], ["Ti", 0.9086, 0.1584, 0.5928], ["O", 0.8355, 0.4864, 0.7999], ["Hf", 0.1822, 0.4773, 0.4403], ["O", 0.2099, 0.1994, 0.8865], ["Hf", 0.8761, 0.6383, 0.6485], ["O", 0.6812, 0.1908, 0.8322], ["Hf", 0.8783, 0.8739, 0.5614], ["O", 0.2504, 0.2012, 0.7836], ["Hf", 0.1299, 0.2461, 0.8303], ["O", 0.4749, 0.7818, 0.5414], ["O", 0.102, 0.3055, 0.7057], ["O", 0.9743, 0.0745, 0.5494], ["O", 0.3492, 0.015, 0.791], ["O", 0.9016, 0.6064, 0.3666], ["O", 0.7653, 0.9467, 0.6052], ["O", 0.5407, 0.2696, 0.5762], ["Hf", 0.5973, 0.977, 0.5729], ["Hf", 0.3657, 0.3261, 0.4349], ["O", 0.5427, 0.3369, 0.7754], ["O", 0.7237, 0.3782, 0.3333], ["O", 0.015, 0.9731, 0.4016], ["O", 0.2281, 0.438, 0.8008], ["O", 0.1081, 0.806, 0.4199], ["O", 0.6313, 0.5884, 0.3159], ["Hf", 0.7228, 0.7967, 0.7851], ["O", 0.7698, 0.1317, 0.5428], ["O", 0.7955, 0.382, 0.6906], ["O", 0.3498, 0.6665, 0.458], ["Ti", 0.14, 0.9738, 0.4522], ["O", 0.0582, 0.3391, 0.5012], ["O", 0.7229, 0.794, 0.5101], ["Hf", 0.0562, 0.5259, 0.5604], ["Hf", 0.1955, 0.3064, 0.5428], ["O", 0.3992, 0.8228, 0.7548], ["O", 0.9978, 0.8225, 0.6088], ["O", 0.1533, 0.6009, 0.3893], ["O", 0.827, 0.8708, 0.7151], ["Hf", 0.5588, 0.4973, 0.7354], ["Hf", 0.3592, 0.1206, 0.5408], ["O", 0.8814, 0.4425, 0.5147], ["Hf", 0.5226, 0.6528, 0.4799], ["O", 0.227, 0.3588, 0.4023], ["Hf", 0.9788, 0.8082, 0.3569], ["O", 0.3585, 0.4201, 0.7099], ["O", 0.3531, 0.3519, 0.5959], ["O", 0.8147, 0.0693, 0.4366], ["O", 0.0657, 0.06, 0.6807], ["O", 0.5101, 0.8507, 0.6394], ["O", 0.5484, 0.3952, 0.6687], ["Hf", 0.6293, 0.2831, 0.6459], ["O", 0.6658, 0.7887, 0.2233], ["O", 0.1203, 0.6292, 0.4894], ["O", 0.9135, 0.8258, 0.2904], ["O", 0.404, 0.926, 0.4307], ["O", 0.6066, 0.1168, 0.3695], ["O", 0.3357, 0.4492, 0.4923], ["O", 0.9591, 0.3922, 0.4231], ["O", 0.7441, 0.7009, 0.6202], ["O", 0.6759, 0.2358, 0.4671], ["Hf", 0.5971, 0.9362, 0.3771], ["Hf", 0.3491, 0.6665, 0.6114], ["O", 0.9736, 0.2365, 0.8682], ["O", 0.48, 0.2637, 0.4848], ["O", 0.9436, 0.3418, 0.5972], ["Hf", 0.1997, 0.7247, 0.7242], ["O", 0.7445, 0.4766, 0.5999], ["Ti", 0.2273, 0.467, 0.7347], ["Hf", 0.962, 0.3772, 0.6757], ["Hf", 0.7178, 0.3046, 0.773], ["O", 0.5988, 0.5918, 0.8091], ["Hf", 0.319, 0.8067, 0.5039], ["Hf", 0.8517, 0.2358, 0.4727], ["O", 0.2296, 0.1764, 0.4995], ["O", 0.0105, 0.567, 0.6329], ["O", 0.2326, 0.9368, 0.5049], ["O", 0.5637, 0.1674, 0.7184], ["Hf", 0.6752, 0.5208, 0.3777], ["Hf", 0.1549, 0.9486, 0.6585], ["O", 0.2964, 0.105, 0.4172], ["O", 0.7055, 0.9256, 0.8272], ["O", 0.2327, 0.7304, 0.5746], ["O", 0.721, 0.9187, 0.3329], ["Hf", 0.9637, 0.5671, 0.4353], ["O", 0.868, 0.1688, 0.661], ["Hf", 0.5118, 0.9776, 0.6985], ["O", 0.2928, 0.6244, 0.685], ["O", 0.8724, 0.7793, 0.8124], ["O", 0.7646, 0.5148, 0.4497], ["Hf", 0.2395, 0.2534, 0.662], ["O", 0.1723, 0.8465, 0.3232], ["O", 0.0796, 0.5143, 0.7308], ["Hf", 0.9113, 0.0753, 0.7172], ["O", 0.9703, 0.8897, 0.4926], ["Hf", 0.7228, 0.7747, 0.2912], ["O", 0.596, 0.5234, 0.526], ["O", 0.5013, 0.6261, 0.6219], ["O", 0.2981, 0.8924, 0.6764], ["O", 0.1011, 0.2476, 0.6115], ["O", 0.5759, 0.6831, 0.7272], ["O", 0.7699, 0.6, 0.7175], ["O", 0.6765, 0.9635, 0.7138], ["O", 0.7928, 0.7444, 0.3928], ["Hf", 0.5019, 0.1506, 0.4212], ["Hf", 0.6575, 0.7992, 0.6641], ["Hf", 0.8255, 0.8948, 0.4414], ["O", 0.527, 0.53, 0.425], ["O", 0.5902, 0.0932, 0.6299], ["O", 0.4605, 0.006, 0.536], ["Hf", 0.8136, 0.1277, 0.8271], ["O", 0.5147, 0.3191, 0.3879], ["Hf", 0.2708, 0.7923, 0.3763], ["O", 0.0348, 0.756, 0.7023], ["O", 0.1266, 0.7394, 0.7901], ["O", 0.2412, 0.08, 0.6019], ["O", 0.8482, 0.2269, 0.7566], ["Hf", 0.9308, 0.6713, 0.7758], ["O", 0.9685, 0.0953, 0.7894], ["H", 0.6845, 0.2809, 0.3405], ["H", 0.603, 0.7342, 0.1971], ["H", 0.1895, 0.8622, 0.2871], ["H", 0.8194, 0.4176, 0.3274], ["H", 0.1644, 0.1713, 0.9191], ["H", 0.6216, 0.5539, 0.8378], ["H", 0.2667, 0.9442, 0.8066], ["H", 0.4088, 0.8583, 0.7892]]}, "definitions": "The barrier for holes is the channel's valence edge less the insulator's, and that for electrons is the insulator's conduction edge less the channel's. By our own rule, the glass's valence edge passes over one filled level for every 20 anions, which in oxides usually puts it 0.2 to 0.7 eV under the highest, and with nitrogen can put it further. Its conduction edge passes over up to as many empty levels that are spread over fewer than ten atoms.", "run_times": ["r²SCAN and HSE06 on the channel in our DFT code, 2 runs (3 to 12 atoms): 24 to 45 s each on 16 vCPUs (AMD EPYC, Intel Xeon).", "melt, quench and vibrations of the glass with PET-MAD, 6 runs (99 atoms): 1,401 to 1,451 s each on 4 vCPUs (AMD EPYC).", "r²SCAN relaxation of the glass in our DFT code, 6 runs (99 atoms): 182 to 562 s each on 16 vCPUs (AMD EPYC).", "levels of the glass in our DFT code, once with HSE06 and twice with dielectric-dependent PBE0, 6 runs (99 atoms): 435 to 839 s each on 16 vCPUs (AMD EPYC, Intel Xeon).", "melt and quench of the film with PET-MAD, 16 runs (132 atoms): 1,565 to 3,953 s each on 4 vCPUs (AMD EPYC).", "relaxation of the sheet on the film with PET-MAD and D3, 16 runs (168 atoms): 408 to 950 s each on 4 vCPUs (AMD EPYC).", "r²SCAN+rVV10 relaxation of the stack in our DFT code, 16 runs (168 atoms): 95 to 374 s each on 16 vCPUs (AMD EPYC, Intel Xeon)."]}